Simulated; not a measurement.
{"series": "H2O* + F* → HF* + OH* on Mo(110)", "what_changes": "the layer that covers the face", "about": "These values are gathered from the members' own records, and the series may have further members that aren't given here. A pair of members is compared in the methods that have both. The methods disagree on it if two put it in opposite orders, each by more than any stated margin, and it's otherwise too close to tell if one is within that margin. Signs are counted likewise. A percentage is null where the mean size is within the margin. Agreement between methods doesn't show that they're right.", "quantities": [{"quantity": "the top above the reactants, in eV", "methods_and_checks": ["Plane-wave PAW DFT. rev-vdW-DF2 made the structures and vibrations, from starts that learned potentials proposed, and r²SCAN+rVV10, optB88-vdW and RPBE are single points on those structures. optB88-vdW is close kin to rev-vdW-DF2, so their agreement shows little. RPBE has no dispersion, so it binds large fragments too weakly, to the slab and to each other. A star marks what is adsorbed. Energies are electronic, with no zero-point energy unless they say so. PET-MAD ran with D3 dispersion. A covered cell keeps its whole layer, and no barrier to getting through that is counted. Against 15 barriers of small molecules on Ru, Rh, Ir and NiAl, derived from measurements (three are those of functionals that match molecular beams, one of them RPBE), the mean absolute error was 0.41 eV (46% of the mean size) in rev-vdW-DF2, 0.50 (55%) in r²SCAN+rVV10, 0.35 (39%) in optB88-vdW and 0.16 (18%) in RPBE. On average rev-vdW-DF2 put the 7 from the gas 0.56 eV (77%) too low, the 5 splittings on the surface 0.29 eV (31%) too low and the 3 recombinations 0.28 eV (22%) too high. In rev-vdW-DF2, 29 differences between them of over 0.2 eV (0.87 on average) were 58% off, and 86% had the right sign. So rev-vdW-DF2 missed our pass mark (0.2 eV and 25%, with differences under 50% off and 85% right in sign). RPBE met it. Trends between faces are barely tested. No measured case had a halogen, a precursor or a large ligand, or was on Mo or a silicide. That check is of clean faces. Among spectators only two values were checked, water's binding among O on Ru and CO's barrier to burning among O on Rh (with 0.44 of a layer, against the measured 0.5), and the mean absolute error was 0.18 eV (20% of the mean size) in rev-vdW-DF2, 0.33 (37%) in r²SCAN+rVV10, 0.18 (21%) in optB88-vdW and 0.27 (30%) in RPBE. These are too few for a pass."], "members": [{"member": "none", "rev-vdW-DF2": 0.48, "r²SCAN+rVV10": 0.57, "optB88-vdW": 0.51, "RPBE": 0.48}, {"member": "F*, 12 in the cell, or 10.7 a nm²", "note": "Its own record lists doubts. ", "rev-vdW-DF2": 0.75, "r²SCAN+rVV10": 0.86, "optB88-vdW": 0.77, "RPBE": 0.56}], "agreement": {"margin": 0.05, "all methods but RPBE": {"on_each_member's_sign": {"agree": 2, "disagree": 0}, "on_each_pair's_order": {"agree": 1, "disagree": 0}}, "all methods": {"on_each_member's_sign": {"agree": 2, "disagree": 0}, "on_each_pair's_order": {"agree": 1, "disagree": 0}}, "r²SCAN+rVV10 against rev-vdW-DF2": {"on_each_member's_sign": {"agree": 2, "disagree": 0}, "on_each_pair's_order": {"agree": 1, "disagree": 0}, "mean_difference": 0.1, "mean_absolute_difference_as_percent_of_the_mean_size": 16.3, "mean_absolute_difference_in_changes_between_members_as_percent_of_their_mean_size": 7.4}, "optB88-vdW against rev-vdW-DF2": {"on_each_member's_sign": {"agree": 2, "disagree": 0}, "on_each_pair's_order": {"agree": 1, "disagree": 0}, "mean_difference": 0.025, "mean_absolute_difference_as_percent_of_the_mean_size": 4.1, "mean_absolute_difference_in_changes_between_members_as_percent_of_their_mean_size": 3.7}, "RPBE against rev-vdW-DF2": {"on_each_member's_sign": {"agree": 2, "disagree": 0}, "on_each_pair's_order": {"agree": 1, "disagree": 0}, "mean_difference": -0.095, "mean_absolute_difference_as_percent_of_the_mean_size": 15.4, "mean_absolute_difference_in_changes_between_members_as_percent_of_their_mean_size": 70.4}}}]}